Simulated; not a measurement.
{"material": "amorphous SiO₂/largely crystalline HfO₂ with an oxide layer of 75% Mg and 25% V", "family": "dipole layers between amorphous silica and largely crystalline hafnia", "design": {"dopant": "V", "codopant": "Mg", "share": 75}, "added_cations_1e14_per_cm2": {"Mg": 5.44, "V": 1.81}, "method": "Learned potentials made this structure. NEP89 quenched the two films, and PET-MAD relaxed them, and then, with every mass set to 25 u, melted the middle of the stack at 5000 K, held it at 3200 K for 4.5 ps, cooled it to 1400 K in 9 ps and then to 100 K, and relaxed it. r²SCAN at 500 eV (PAW, Γ point, dipole correction) then relaxed it for up to 12 steps, towards 0.12 eV/Å. Atoms tagged 0 stayed where the potentials put them, and those tagged 2 moved as one body. The undoped stacks' and crystalline oxides' values were calculated beforehand in the DFT code, with the same PAW files. A threshold shift is the vacuum step of a blank, which is the same stack with a layer of HfO₂, less this stack's.", "check_against_measurements": "This method missed its check: for six elements, differences between mean shifts were 0.32 V off, where 0.25 was allowed and predicting no change gives 0.44. That supports a large change's direction, and not its size. The other quantities are unchecked. No measured shift was compared for V.", "limits": "There is no silicon channel, gate metal or fixed charge, and the layer was put at the interface by hand. The potentials have no explicit long-range electrostatics. PET-MAD's energies favour large dipoles more than r²SCAN's do, so it probably exaggerates differences between layers. The slab's free faces can set its gap. The melt's height is fixed by an assumed volume for each oxide, which the added thickness mostly repeats.", "note": "This is one small glass. Its step scatters from glass to glass by 0.6 to 1.2 V, depending on the layer, so only the mean of many is a prediction. A state's shares are as the DFT code divides it among the atoms, and another division would give other shares.", "zero_of_the_shifts": "The blank only adds HfO₂ to HfO₂, which should shift nothing, yet its vacuum step lies 0.26 ± 0.05 V from that of the stack with no layer, for an unknown cause. So the zero of these shifts is unsure by about that much, and those from the blank were mostly more negative than the measured ones.", "threshold_shift_of_all_cells_V": {"mean": -0.298, "standard_error": 0.081, "cells": 127, "mean_from_the_stack_with_no_layer": -0.029}, "r2SCAN": {"vacuum_step_hafnia_less_silica_eV": -2.151, "slab_gap_eV": 1.573, "highest_filled_state_shares": {"O": 0.95, "Si": 0.03, "Hf": 0.01, "Mg": 0.01, "V": 0.0}, "lowest_empty_state_shares": {"O": 0.24, "Si": 0.0, "Hf": 0.03, "Mg": 0.01, "V": 0.72}, "threshold_shift_V": 0.471, "largest_force_left_eV_per_angstrom": 0.106, "dopants": {"Mg": {"effective_coordination_number": 4.29, "oxygen_bond_angstrom": 2.008, "share_of_its_oxygens_on_Si": 0.38, "share_of_its_oxygens_on_Hf": 0.65}, "V": {"effective_coordination_number": 3.89, "oxygen_bond_angstrom": 1.731, "share_of_its_oxygens_on_Si": 0.0, "share_of_its_oxygens_on_Hf": 0.75}}, "Si_O_Si_bridges": 42, "oxygens_on_one_Si": 12, "O_O_bonds": 0}, "structure_from_the_learned_potentials": {"cell_angstrom": [10.5, 10.5, 29.0], "elements": "O O Si O O Si O Si Si O O O Si O O O O O O O O O O Si O O O O O Si Si O Si Si O O O O Si O O O O Si Si O Si Si Si O O Si Si O Si O O O Si O O O Si O Si O O Si O O O Si O O Hf O O O Hf O Hf O O O O O O Hf O O Hf O O O O O Hf O Hf O Hf O Hf O Hf Hf O Hf Hf Hf O Hf O O Hf O O Hf O Hf O Hf O O O O O O O O Hf Hf O Hf O O O O Hf O Hf O O O Mg Mg V V O Mg O O O O Mg Mg O O O Mg O O O", "tags": "1011100100000111101111000110011001011110001000101000001011010010000110101212212112111221121111211222112222122221212121221122122111121112222112121111111111111111111", "positions_angstrom": [[9.266, 3.622, 16.243], [4.267, 9.809, 9.018], [2.439, 1.01, 12.307], [10.105, 3.514, 13.958], [0.972, 1.829, 12.44], [1.011, 0.326, 6.97], [6.202, 9.382, 7.097], [7.77, 0.28, 12.445], [4.406, 6.244, 7.439], [1.91, 1.123, 5.869], [3.037, 5.492, 7.83], [6.726, 3.792, 5.41], [10.164, 8.204, 6.858], [0.908, 6.266, 10.32], [9.114, 0.2, 13.341], [4.637, 7.968, 11.209], [9.33, 3.434, 11.48], [7.624, 4.59, 7.828], [2.392, 8.332, 9.981], [4.985, 8.456, 13.756], [2.476, 10.359, 13.476], [2.444, 0.339, 10.794], [8.337, 10.475, 8.088], [10.288, 6.881, 9.399], [7.386, 8.302, 9.136], [1.882, 3.914, 9.567], [8.09, 9.884, 11.118], [5.408, 3.419, 7.691], [9.9, 5.67, 8.393], [3.117, 7.436, 11.137], [8.187, 6.723, 16.177], [10.489, 1.35, 7.676], [3.357, 1.663, 6.396], [1.844, 5.033, 10.728], [8.288, 2.269, 6.756], [1.239, 4.377, 12.068], [3.694, 1.978, 12.462], [4.479, 4.752, 15.652], [7.917, 8.314, 10.682], [9.252, 4.658, 5.906], [2.946, 2.609, 7.677], [0.332, 9.541, 6.245], [7.052, 7.754, 11.93], [2.288, 4.052, 8.005], [7.985, 3.82, 6.437], [8.599, 2.178, 9.392], [8.015, 2.88, 10.693], [4.647, 9.438, 7.477], [2.72, 9.861, 9.546], [0.233, 6.815, 6.223], [1.908, 10.267, 8.195], [6.268, 4.406, 8.681], [8.918, 1.454, 7.994], [4.84, 5.424, 6.073], [8.858, 4.251, 14.805], [10.433, 8.205, 8.472], [3.237, 5.819, 10.873], [6.773, 3.847, 10.157], [7.622, 9.087, 7.751], [9.217, 7.354, 10.552], [4.16, 0.255, 6.623], [5.475, 5.844, 8.648], [0.163, 3.23, 12.42], [4.175, 7.852, 7.229], [10.364, 5.351, 6.861], [8.543, 8.26, 6.698], [1.026, 4.237, 7.004], [5.532, 7.494, 12.483], [5.352, 6.007, 12.947], [4.233, 2.712, 5.479], [7.329, 1.811, 11.753], [5.255, 3.833, 6.095], [2.136, 6.428, 14.965], [6.748, 0.75, 23.53], [9.978, 0.777, 18.127], [6.752, 4.25, 23.54], [1.497, 0.748, 23.531], [7.382, 4.077, 14.31], [2.793, 9.49, 23.162], [6.059, 8.853, 17.61], [6.876, 6.026, 19.41], [9.519, 2.498, 21.771], [6.426, 0.145, 13.329], [7.71, 9.823, 15.595], [2.863, 4.307, 19.447], [9.19, 7.75, 23.583], [6.797, 5.996, 21.578], [1.628, 5.977, 19.318], [5.617, 4.264, 19.977], [6.793, 9.5, 21.573], [1.839, 9.35, 19.497], [0.644, 9.507, 17.966], [0.695, 0.792, 19.872], [5.538, 7.751, 19.95], [6.798, 2.506, 21.576], [8.61, 10.003, 18.738], [9.487, 4.241, 18.182], [1.545, 5.994, 21.578], [2.795, 2.494, 23.164], [6.749, 7.751, 23.532], [6.888, 9.272, 19.406], [4.867, 0.44, 16.487], [8.045, 9.496, 23.157], [4.265, 9.492, 21.771], [0.131, 0.748, 22.057], [8.046, 2.496, 23.161], [0.73, 8.621, 14.9], [8.046, 5.997, 23.164], [2.794, 5.992, 23.166], [0.13, 7.747, 22.058], [3.939, 7.744, 23.589], [6.838, 2.644, 19.48], [3.943, 4.242, 23.59], [1.958, 3.827, 15.897], [5.38, 7.744, 22.061], [8.078, 7.613, 19.5], [4.268, 5.994, 21.778], [5.891, 9.168, 15.471], [1.497, 7.744, 23.534], [0.134, 4.247, 22.061], [5.859, 0.702, 19.699], [9.587, 9.823, 15.052], [9.19, 0.744, 23.582], [9.517, 9.498, 21.765], [10.241, 0.844, 16.097], [3.938, 0.739, 23.584], [1.548, 2.504, 21.577], [5.448, 6.051, 18.011], [8.525, 2.199, 18.505], [8.082, 4.38, 19.61], [4.343, 7.721, 17.982], [5.384, 4.246, 22.065], [0.323, 4.269, 19.912], [1.72, 2.709, 19.489], [2.398, 7.662, 12.553], [4.27, 2.497, 21.777], [1.544, 9.495, 21.575], [9.193, 4.245, 23.584], [5.379, 0.744, 22.059], [9.239, 7.918, 16.515], [2.672, 8.531, 14.26], [1.501, 4.247, 23.539], [6.795, 7.139, 15.472], [9.518, 5.997, 21.774], [4.466, 4.362, 18.277], [5.981, 5.397, 14.576], [2.887, 5.202, 15.902], [4.521, 0.919, 18.042], [5.446, 2.556, 18.027], [0.386, 6.879, 15.839], [0.486, 2.677, 17.914], [0.255, 5.901, 17.81], [9.176, 5.887, 15.067], [3.899, 8.371, 16.091], [5.492, 1.739, 12.758], [9.652, 8.162, 18.48], [0.449, 7.747, 19.947], [2.937, 5.958, 17.52], [3.722, 9.862, 18.718], [0.444, 2.65, 15.79], [2.874, 7.595, 19.406], [3.033, 1.741, 18.237], [8.038, 5.738, 17.471]]}, "structure_after_r2SCAN": {"cell_angstrom": [10.5, 10.5, 29.0], "elements": "O O Si O O Si O Si Si O O O Si O O O O O O O O O O Si O O O O O Si Si O Si Si O O O O Si O O O O Si Si O Si Si Si O O Si Si O Si O O O Si O O O Si O Si O O Si O O O Si O O Hf O O O Hf O Hf O O O O O O Hf O O Hf O O O O O Hf O Hf O Hf O Hf O Hf Hf O Hf Hf Hf O Hf O O Hf O O Hf O Hf O Hf O O O O O O O O Hf Hf O Hf O O O O Hf O Hf O O O Mg Mg V V O Mg O O O O Mg Mg O O O Mg O O O", "tags": "1011100100000111101111000110011001011110001000101000001011010010000110101212212112111221121111211222112222122221212121221122122111121112222112121111111111111111111", "positions_angstrom": [[9.327, 3.598, 16.108], [4.267, 9.809, 9.018], [2.503, 1.039, 12.241], [10.142, 3.472, 13.85], [1.031, 1.846, 12.333], [1.011, 0.326, 6.97], [6.202, 9.382, 7.097], [7.803, 0.319, 12.409], [4.406, 6.244, 7.439], [1.91, 1.123, 5.869], [3.037, 5.492, 7.83], [6.726, 3.792, 5.41], [10.164, 8.204, 6.858], [0.913, 6.267, 10.317], [9.189, 0.247, 13.226], [4.725, 7.91, 11.056], [9.382, 3.473, 11.403], [7.624, 4.59, 7.828], [2.429, 8.282, 9.867], [5.043, 8.479, 13.589], [2.565, 10.45, 13.459], [2.453, 0.277, 10.785], [8.337, 10.475, 8.088], [10.288, 6.881, 9.399], [7.386, 8.302, 9.136], [1.866, 3.902, 9.561], [8.047, 9.903, 11.09], [5.408, 3.419, 7.691], [9.9, 5.67, 8.393], [3.189, 7.42, 11.018], [8.291, 6.743, 15.972], [10.489, 1.35, 7.676], [3.357, 1.663, 6.396], [1.864, 5.042, 10.7], [8.288, 2.269, 6.756], [1.29, 4.408, 12.063], [3.755, 2.019, 12.338], [4.609, 4.69, 15.551], [7.935, 8.326, 10.664], [9.252, 4.658, 5.906], [2.946, 2.609, 7.677], [0.332, 9.541, 6.245], [7.106, 7.73, 11.912], [2.288, 4.052, 8.005], [7.985, 3.82, 6.437], [8.599, 2.178, 9.392], [8.036, 2.913, 10.676], [4.647, 9.438, 7.477], [2.723, 9.834, 9.519], [0.233, 6.815, 6.223], [1.908, 10.267, 8.195], [6.268, 4.406, 8.681], [8.918, 1.454, 7.994], [4.84, 5.424, 6.073], [8.9, 4.218, 14.677], [10.433, 8.205, 8.472], [3.27, 5.801, 10.805], [6.784, 3.863, 10.159], [7.622, 9.087, 7.751], [9.247, 7.386, 10.558], [4.16, 0.255, 6.623], [5.475, 5.844, 8.648], [0.218, 3.237, 12.323], [4.175, 7.852, 7.229], [10.364, 5.351, 6.861], [8.543, 8.26, 6.698], [1.026, 4.237, 7.004], [5.567, 7.457, 12.372], [5.354, 5.979, 12.853], [4.233, 2.712, 5.479], [7.369, 1.848, 11.756], [5.255, 3.833, 6.095], [2.29, 6.455, 14.758], [6.94, 0.779, 23.301], [10.151, 0.802, 17.932], [6.944, 4.278, 23.31], [1.689, 0.777, 23.301], [7.423, 4.038, 14.183], [2.985, 9.519, 22.932], [6.184, 8.953, 17.407], [7.021, 6.054, 19.173], [9.71, 2.526, 21.542], [6.474, 0.187, 13.347], [7.849, 9.822, 15.454], [3.037, 4.342, 19.199], [9.382, 7.778, 23.353], [6.988, 6.025, 21.349], [1.789, 6.008, 19.078], [5.77, 4.288, 19.736], [6.985, 9.528, 21.344], [1.998, 9.38, 19.266], [0.812, 9.522, 17.734], [0.892, 0.814, 19.648], [5.705, 7.785, 19.725], [6.99, 2.535, 21.347], [8.783, 10.022, 18.521], [9.64, 4.267, 18.001], [1.737, 6.023, 21.349], [2.987, 2.522, 22.935], [6.941, 7.78, 23.302], [7.06, 9.308, 19.177], [4.976, 0.504, 16.225], [8.237, 9.525, 22.927], [4.457, 9.521, 21.542], [0.323, 0.776, 21.827], [8.238, 2.524, 22.931], [0.832, 8.61, 14.714], [8.238, 6.025, 22.934], [2.986, 6.02, 22.936], [0.322, 7.775, 21.828], [4.13, 7.772, 23.359], [7.002, 2.671, 19.255], [4.135, 4.271, 23.361], [2.026, 3.877, 15.656], [5.571, 7.773, 21.831], [8.229, 7.64, 19.261], [4.46, 6.023, 21.548], [6.015, 9.27, 15.241], [1.689, 7.772, 23.304], [0.326, 4.276, 21.832], [6.004, 0.739, 19.491], [9.71, 9.82, 14.895], [9.382, 0.773, 23.352], [9.709, 9.527, 21.536], [10.366, 0.852, 15.912], [4.13, 0.767, 23.354], [1.74, 2.532, 21.348], [5.582, 6.09, 17.779], [8.73, 2.217, 18.382], [8.236, 4.415, 19.41], [4.504, 7.769, 17.77], [5.576, 4.275, 21.835], [0.502, 4.297, 19.694], [1.903, 2.746, 19.256], [2.495, 7.747, 12.422], [4.462, 2.525, 21.548], [1.736, 9.524, 21.345], [9.385, 4.274, 23.355], [5.571, 0.773, 21.829], [9.368, 7.917, 16.291], [2.785, 8.584, 14.134], [1.693, 4.275, 23.309], [6.899, 7.168, 15.282], [9.71, 6.026, 21.545], [4.64, 4.362, 17.99], [6.073, 5.409, 14.462], [3.009, 5.212, 15.686], [4.698, 0.946, 17.807], [5.672, 2.562, 17.762], [0.492, 6.854, 15.593], [0.662, 2.704, 17.692], [0.386, 5.93, 17.594], [9.25, 5.855, 14.876], [4.022, 8.428, 15.917], [5.548, 1.826, 12.763], [9.811, 8.178, 18.252], [0.614, 7.776, 19.721], [3.046, 5.981, 17.287], [3.864, 9.92, 18.492], [0.539, 2.661, 15.597], [3.034, 7.625, 19.174], [3.244, 1.82, 18.014], [8.16, 5.761, 17.271]]}, "run_times": ["melt and quench of 2 cells with the learned potential PET-MAD, 64 runs (163 atoms): 3,228 to 6,364 s each on 4 vCPUs (AMD EPYC, Intel Xeon).", "r²SCAN relaxation, 128 runs (163 atoms): 107 to 753 s each on 16 vCPUs (AMD EPYC, Intel Xeon).", "HSE06 single point, 4 runs (163 atoms): 547 to 902 s each on 16 vCPUs (AMD EPYC, Intel Xeon)."]}